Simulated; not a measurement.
{"formula": "NaSr2BiO", "space_group": "P4/mmm", "property": "electric field gradients and quadrupole couplings", "method": {"name": "r²SCAN+rVV10", "program": "dft", "known_error": "In our tests on 74 crystals, 83 quadrupole couplings of various elements lay typically 10% from the measured ones, and within 25% four times in five, though small ones can be far off."}, "notes": ["The gradients are for atoms at rest. Vzz is the tensor's principal value of largest size. A coupling is the size of eQVzz/h, for the isotope's tabulated quadrupole moment Q (Stone, IAEA, INDC(NDS)-0833, 2021, and for Bi arXiv:2503.19488). The gradients are calculated with harder PAW data than usual, which can change the gradients at elements other than Bi by about a tenth.", "Spin–orbit coupling is left out, which can move the gradients at and beside Bi. In our tests it moved some heavy elements' by next to nothing, and Bi's in Bi₂Se₃ by over half.", "The remaining notes are on the crystal's structure and ground state.", "The ground state's two gaps alone don't show whether spin–orbit coupling has inverted the bands.", "Without spin–orbit coupling, the gap in r²SCAN+rVV10 of a compound of Pb, Bi or Po can be far wider than the real one, as it is in PbTe and Bi₂Te₃.", "With spin–orbit coupling a gap in r²SCAN+rVV10 is usually too narrow, unless the bands are inverted, so it needn't be nearer the real one than the gap without."], "values": {"sites": {"Na": {"Vzz_1e21_V_per_m2": -2.21, "asymmetry": 0.0, "isotope": "23Na", "quadrupole_coupling_size_MHz": 5.55, "highest_NQR_line_MHz": 2.78}, "Sr": {"Vzz_1e21_V_per_m2": -10.4, "asymmetry": 0.14, "isotope": "87Sr", "quadrupole_coupling_size_MHz": 77.0, "highest_NQR_line_MHz": 12.8}, "Bi": {"Vzz_1e21_V_per_m2": -4.69, "asymmetry": 0.0, "Vzz_axis": "along c", "isotope": "209Bi", "quadrupole_coupling_size_MHz": 47.9, "highest_NQR_line_MHz": 7.98}, "O": {"Vzz_1e21_V_per_m2": 2.0, "asymmetry": 0.0, "isotope": "17O", "quadrupole_coupling_size_MHz": 1.24, "highest_NQR_line_MHz": 0.371}}}, "structure": {"cell": {"a": 5.087, "c": 4.819}, "sites": [["Na", "1a", 0, 0, 0], ["Sr", "2e", 0, 0.5, 0.5], ["Bi", "1c", 0.5, 0.5, 0], ["O", "1b", 0, 0, 0.5]], "relaxed_in": "r²SCAN+rVV10", "starting_structure": "a calculated one from the Alexandria database"}, "ground_state": {"method": "r²SCAN+rVV10", "program": "dft", "energy_above_hull_meV_per_atom": 21, "magnetic_order": "none"}, "notes_on_the_results": {"notes": ["By Löwdin's projections, Bi's p orbital along the axis of Vzz holds 1.32 electrons, and the two across it 1.37 each on average. These counts move charge from anions to cations, so they compare only between sites with like neighbours, and to about 0.03 electron. In our tests an imbalance of under 0.2 electron followed the gradient poorly."]}, "run_times": {"this_property": ["r²SCAN+rVV10 single point with electric field gradients (5 atoms, 288 k-points, 800 eV cutoff): 26 s on 4 vCPUs (Intel Xeon).", "r²SCAN+rVV10 single point (5 atoms, 288 k-points): 9 s on 4 vCPUs (Intel Xeon).", "Together these used 2.3 vCPU-minutes."]}}